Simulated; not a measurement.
{"formula": "KBiPo2", "space_group": "R-3m", "property": "orbital make-up of the electronic states", "method": {"name": "r²SCAN+rVV10, with Löwdin's projections of the states", "program": "our DFT code", "known_error": "In our tests on 61 crystals, our DFT code and VASP agreed within 0.05 eV on a centre and 1 point on a share nine times in ten, but another choice of orbitals often changes a share by 10 to 60% of itself, and typically moves a centre by 0.1 eV, or by 0.3 for an early metal's d and 0.7 for a metal's p."}, "notes": ["Our DFT code projects the states on free atoms' orbitals, made orthogonal by Löwdin's method, and our own script averages over energy, so counts and shares are approximate.", "A shell's centre is the mean energy of the middle 80% of its filled states, over all its element's atoms, and its marks are the means around their 10% and 90% points. Its count includes its share of the bonds, so a formally empty shell has one too.", "Energies are from the valence-band top, and states are counted down to −17 eV. A shell may have gaps between its marks, so its centre is a mean and needn't be a level. Weight in a distant band can pull a mark far out, and the centre too.", "The shares of the highest filled and the lowest empty state are means over any states that are degenerate with them. Those within 0.3 eV can differ, since a flatter band nearby can outweigh that state.", "The rest of the states lies in shells that aren't named, such as most elements' outer s, or in no orbital, as between the atoms. Most metals' empty p shells aren't projected on, so their neighbours' counts and shares take in part of that weight.", "These states are calculated without spin–orbit coupling, which would split Bi 6p and Po 6p, and could mix or swap the make-up of the band edges.", "The remaining notes are on the crystal's structure and ground state.", "Nearly all the compounds of Po from which the hull is built are copies of like elements' compounds, so a missing competing phase is likelier than usual.", "Without spin–orbit coupling, the gap in r²SCAN+rVV10 of a compound of Pb, Bi or Po can be far wider than the real one, as it is in PbTe and Bi₂Te₃.", "With spin–orbit coupling a gap in r²SCAN+rVV10 is usually too narrow, so it needn't be nearer the real one than the gap without."], "structure": {"cell": {"a": 4.631, "c": 25.157}, "sites": [["K", "3a", 0, 0, 0], ["Bi", "3b", 0, 0, 0.5], ["Po", "6c", 0, 0, 0.2387]], "relaxed_in": "r²SCAN+rVV10", "starting_structure": "a guess, made by putting other elements into another crystal's structure, with its cell estimated from like compounds, by learned potentials and a fit to DFT's volumes"}, "values": {"filled_shells": {"K 3p": {"electrons_per_atom": 6.0, "centre_eV": -13.97, "lower_mark_eV": -14.0, "upper_mark_eV": -13.9}, "Bi 6s": {"electrons_per_atom": 2.0, "centre_eV": -10.17, "lower_mark_eV": -12.6, "upper_mark_eV": -4.5}, "Bi 6p": {"electrons_per_atom": 2.6, "centre_eV": -2.65, "lower_mark_eV": -7.2, "upper_mark_eV": -1.5}, "Po 6p": {"electrons_per_atom": 4.6, "centre_eV": -1.3, "lower_mark_eV": -3.3, "upper_mark_eV": -0.2}}, "shares_within_0.3_eV_of_the_valence_band_top_percent": {"Po 6p": 92, "Bi 6s": 6, "Bi 6p": 1, "the rest": 2}, "shares_within_0.3_eV_of_the_conduction_band_bottom_percent": {"Bi 6p": 58, "Po 6p": 16, "the rest": 26}, "shares_of_the_highest_filled_state_percent": {"Po 6p": 91, "Bi 6s": 6, "Bi 6p": 1, "the rest": 2}, "shares_of_the_lowest_empty_state_percent": {"Bi 6p": 65, "Po 6p": 4, "the rest": 32}}, "ground_state": {"method": "r²SCAN+rVV10", "program": "our DFT code", "energy_above_hull_meV_per_atom": 0, "magnetic_order": "none"}, "notes_on_the_results": {"notes": ["The highest energy at which K 3p holds most of the states is −13.89 eV, and the next band begins 0.55 eV above that.", "The remaining notes are on the crystal's structure and ground state.", "Spin–orbit coupling takes the ground state's density of states at the Fermi level from 0.00 to 0.08 per eV per atom."]}, "run_times": {"this_property": ["Our DFT code, r²SCAN+rVV10 single point with density of states (4 atoms, 8×8×8 k-mesh, 14×14×14 k-mesh for the density of states): 9 s on 16 vCPUs (AMD EPYC)."]}}